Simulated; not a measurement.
{"formula": "TlSc2F7", "space_group": "Cmmm", "property": "relaxed structure and formation energy", "method": {"name": "r²SCAN", "program": "our DFT code", "known_error": "On oxides and halides in our tests, it missed measured formation enthalpies by 0.07 eV per atom and volumes by 1% on average. Its competing phases and elements may have used any of our builds. Put on one zero, their energies agreed within 0.13 meV per atom in nine of ten, but about one magnetic run in fifty ended in another state."}, "notes": ["A learned potential took the relaxation's first steps, and DFT finished it. No distortion of lower symmetry was looked for, except any that an order of spins or orbitals brings, so the crystal may be unstable against one.", "The values with spin–orbit coupling rest on a further run, with no atom moved. All the others leave it out. In our tests on six compounds, our DFT code and VASP differed by 0.01 eV per atom on average in the coupling's effect on the formation energy.", "The hull is built from a list of measured and predicted phases of these elements, in the same method. Most of those were relaxed by a learned potential and then loosely by DFT, which in a few left the potential's cell as it was.", "In our tests the cohesive energies of 22 transition metals missed by 0.4 eV per atom on average, and a compound carries its elements' errors in proportion.", "Without spin–orbit coupling, which lowers free atoms of Tl, Pb, Bi and Po, the cohesive energy is too high.", "A label such as F1 counts that element's sites, in the structure's order.", "Our list of phases has no other structure of this formula, so none was compared.", "The gap of a halide in r²SCAN is typically 25 to 35% too narrow, by our tests."], "structure": {"cell": {"a": 6.532, "b": 10.792, "c": 4.068}, "sites": [["Tl", "2a", 0, 0, 0], ["Sc", "4j", 0, 0.3088, 0.5], ["F", "2c", 0.5, 0, 0.5], ["F", "4i", 0, 0.302, 0], ["F", "8q", 0.1895, 0.1475, 0.5]], "relaxed_in": "r²SCAN", "before_relaxation": {"source": "a calculated one, made by putting other elements into a structure from the Materials Project or the Crystallography Open Database and relaxing it with the learned potential PET-OMat", "space_group": "Cmmm", "cell": {"a": 6.618, "b": 10.98, "c": 4.108}, "sites": [["Tl", "2a", 0, 0, 0], ["Sc", "4j", 0, 0.3097, 0.5], ["F", "2c", 0.5, 0, 0.5], ["F", "4i", 0, 0.3039, 0], ["F", "8q", 0.1895, 0.1485, 0.5]]}}, "values": {"formation_energy_eV_per_atom": -3.82, "energy_above_hull_meV_per_atom": 0, "cohesive_energy_eV_per_atom": 5.45, "band_gap_eV": 5.05, "gap_is_direct": false, "least_direct_gap_eV": 5.22, "density_g_per_cm3": 4.95, "volume_Å3_per_atom": 14.34, "magnetic_order": "none", "formation_energy_with_spin_orbit_eV_per_atom": -3.8, "band_gap_with_spin_orbit_eV": 5.05, "least_direct_gap_with_spin_orbit_eV": 5.22, "dimensions_of_bonding": 3, "is_polar": false, "nearest_neighbours_Å": {"Sc–F": 2.04, "Tl–F": 2.86}, "neighbours": {"Tl": "10 F (8 at 2.86 and 2 at 3.26 Å) [8 more F at 3.85 to 3.90 Å]", "Sc": "7 F at 2.04 to 2.14 Å [ScF₇ pentagonal bipyramid]", "F1": "2 Sc at 2.06 Å (180° apart)", "F2": "2 Sc at 2.04 Å (176° apart) and 1 Tl at 3.26 Å", "F3": "2 Sc at 2.08 and 2.14 Å (112° apart) and 2 Tl at 2.86 Å"}, "shortest_distances_of_other_pairs_Å": {"Sc–Sc": 3.5, "Tl–Sc": 3.9}, "lowest_mixture_of_other_formulas": [{"formula": "TlScF4", "space_group": "C2/c", "share_of_atoms": 0.6, "formation_energy_eV_per_atom": -3.505, "structure_is_from": "Alexandria"}, {"formula": "ScF3", "space_group": "Pm-3m", "share_of_atoms": 0.4, "formation_energy_eV_per_atom": -4.256, "structure_is_from": "the Materials Project"}], "energy_above_that_mixture_meV_per_atom": -14}, "notes_on_the_results": {"notes": ["Through its 10 F, Tl shares faces with 2 Tl and 4 Sc, and corners with 8 Sc. Through its 7 F, Sc shares faces with 2 Tl, edges with 2 Sc, and corners with 4 Tl and 3 Sc.", "The formation energy is relative to hcp Tl, hcp Sc (ferromagnetic in r²SCAN, unlike the real metal; the moments lower that metal by about 40 meV per Sc atom) and F₂ molecules.", "The relaxed crystal is itself among the listed phases, one from Alexandria.", "No moments survive from a start with parallel spins.", "The band gap is indirect, from the zone-boundary point k = (0, 1, 0.5) to the zone-boundary point k = (0, 1, 0). The least direct gap lies at the zone-boundary point k = (0, 1, 0). Here k is in the reciprocal axes of the conventional cell."]}, "run_times": {"relaxation_and_ground_state": ["The learned potential PET-MAD, first guess at the structure, which DFT may not use (10 atoms): 10 s on 4 vCPUs (AMD EPYC).", "Our DFT code, r²SCAN single point, 2 runs (10 atoms): 6 s (54 k-points) and 16 s (72 k-points, spin-polarised) on 4 vCPUs (Intel Xeon).", "Our DFT code, r²SCAN relaxation (10 atoms, 72 k-points, 6 steps): 12 s on 4 vCPUs (Intel Xeon).", "Our DFT code, r²SCAN relaxation (10 atoms, 288 k-points, 2 steps): 5 s on 16 vCPUs (AMD EPYC).", "Our DFT code, r²SCAN single point with band energies, 2 runs (10 atoms, 72 k-points): 8 s (bands at 8 k-points) and 11 s (bands at 84 k-points) on 4 vCPUs (Intel Xeon).", "Our DFT code, r²SCAN+SOC single point with band energies (10 atoms, 54 k-points, bands at 11 k-points): 18 s on 4 vCPUs (Intel Xeon).", "Together these used 6.7 vCPU-minutes."]}}